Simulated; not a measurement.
{"formula": "K2SrCeO4", "space_group": "P2/m", "property": "spin–orbit splittings at the band edges", "method": {"name": "r²SCAN with spin–orbit coupling", "program": "dft", "known_error": "In our tests on 11 semiconductors with no atom heavier than tellurium, r²SCAN's split-off energies were typically 5% under the measured ones (in Carrier and Wei, arXiv:cond-mat/0403409), while its gaps are usually too narrow, and its spin splittings have had only one test against measurement (Sakano et al., arXiv:1205.3005)."}, "notes": ["The bands, and so the gap, were made self-consistent with spin–orbit coupling, with no atom moved.", "The crystal has an inversion, which with time reversal keeps every level twofold, so no band's spins are split.", "Coordinates of k are in the reciprocal axes of the conventional cell.", "The remaining notes are on the crystal's structure and ground state.", "The gap in r²SCAN is typically 20 to 30% too narrow, by our tests."], "values": {"r²SCAN_gap_without_the_coupling_eV": 2.48, "r²SCAN_gap_with_the_coupling_eV": 2.4, "valence_top_at": "Γ", "conduction_bottom_at": "zone-boundary point k = (0.5, 0, −0.5)", "valence_spin_splitting_meV": 0, "valence_spin_splitting_coefficient_α_eV_Å": 0, "conduction_spin_splitting_meV": 0, "conduction_spin_splitting_coefficient_α_eV_Å": 0}, "structure": {"cell": {"a": 6.274, "b": 3.636, "c": 6.526, "beta": 108.79}, "sites": [["K", "1a", 0, 0, 0], ["K", "1e", 0.5, 0.5, 0], ["Sr", "1f", 0, 0.5, 0.5], ["Ce", "1g", 0.5, 0, 0.5], ["O", "2m", 0.2675, 0, 0.6892], ["O", "2n", 0.289, 0.5, 0.3065]], "relaxed_in": "r²SCAN", "starting_structure": "a calculated one from the Alexandria database"}, "ground_state": {"method": "r²SCAN", "program": "dft", "energy_above_hull_meV_per_atom": 0, "magnetic_order": "none"}, "notes_on_the_results": {"notes": ["Without the coupling, neither edge is a threefold level that lies clear of the other bands, so no split-off energy is given."]}, "run_times": {"this_property": ["r²SCAN+SOC single point with band energies (8 atoms, 60 k-points, with a search for the band edges over many further k-points): 11 s on 16 vCPUs (Intel Xeon)."]}}